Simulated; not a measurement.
{"formula": "Ca6AsN2Br3", "space_group": "C2/m", "property": "refractive index and optical absorption", "method": {"name": "r²SCAN by independent particles, moved to HSE06's gap, without excitons, local fields, phonons or spin–orbit coupling", "program": "dft", "known_error": "In our tests on 54 crystals with direct gaps over 1.2 eV, it missed the refractive index measured below the gap by 3% on average, while Abbe numbers were about a quarter too high, and absorption near the edge was often only half the measured."}, "notes": ["The onsets share the error of HSE06's gap. In our tests on 150 semiconductors to which it gave 1 to 4 eV, HSE06 missed the measured gap by 0.3 eV on average, and was up to about 1 eV too narrow in ionic ones.", "Coordinates of k are in the reciprocal axes of the conventional cell.", "The remaining notes are on the crystal's structure and ground state.", "The gap in r²SCAN is typically 20 to 30% too narrow, by our tests."], "structure": {"cell": {"a": 6.742, "b": 11.673, "c": 7.339, "beta": 107.87}, "sites": [["Ca", "4i", 0.3093, 0, 0.8156], ["Ca", "8j", 0.2472, 0.1855, 0.1849], ["As", "2a", 0, 0, 0], ["N", "4g", 0, 0.3334, 0], ["Br", "2d", 0, 0.5, 0.5], ["Br", "4h", 0, 0.1638, 0.5]], "relaxed_in": "r²SCAN", "starting_structure": "a calculated one from the Alexandria database"}, "values": {"refractive_index_at_long_wavelengths": 2.2, "electronic_permittivity": 4.83, "refractive_index_at_589_nm": 2.33, "refractive_index_at_589_nm_by_polarisation": {"perpendicular to the ab plane": 2.31, "along b": 2.34, "along a": 2.35}, "birefringence_at_long_wavelengths": 0.009, "birefringence_at_589_nm": 0.033, "abbe_number": 10, "onset_of_direct_absorption_at_1_per_μm_eV": 3.08, "onset_above_band_gap_eV": 0.18, "onset_of_direct_absorption_at_10_per_μm_eV": 3.34, "direct_absorption_at_589_nm_per_μm": 0, "efficiency_of_an_ideal_solar_cell_0.5_μm_thick_by_direct_absorption_percent": 4.0}, "ground_state": {"method": "r²SCAN", "program": "dft", "energy_above_hull_meV_per_atom": 44, "magnetic_order": "none"}, "notes_on_the_results": {"notes": ["Every transition is moved up by 0.56 eV, which makes the least direct gap 2.91 eV, as in HSE06. That is also its band gap.", "The transition across r²SCAN's least direct gap, at the zone-boundary point k = (0, 1, 0), is weak: its Kane energy 2|p|²/m is 0.03 eV, as a mean over polarisations. The first transition at that point whose mean Kane energy is 1 eV or more lies 1.48 eV higher.", "The polarisations' onsets lie close together: their spread, from where one reaches 1 per μm to where all do, is 0.05 eV.", "Up to 10 eV, the mean ε₂, smoothed by 0.1 eV, has peaks of 4.0 at 3.9 eV, 6.3 at 5.0 eV, 5.2 at 8.0 eV and 5.1 at 8.8 eV.", "Sunlight (AM1.5G) offers 2.4 mA/cm² above the band gap of 2.91 eV, of which a film 500 nm thick on a mirror, with no reflection at its front, absorbs 1.7. With only the radiative loss of a perfect absorber with that gap, a film's efficiency would be 4.0%."]}, "run_times": {"this_property": ["HSE06 single point with band energies (12 atoms, 36 k-points, bands at 4 k-points): 23 s on 16 vCPUs (Intel Xeon).", "r²SCAN single point with independent-particle optics (12 atoms, 63 k-points, 135 bands, k·p interpolation between the k-points): 2.3 min on 4 vCPUs (Intel Xeon).", "r²SCAN single point with independent-particle optics (12 atoms, 63 k-points, 1 k-point for the optics, 51 empty bands): 27 s on 4 vCPUs (Intel Xeon).", "Together these used 17 vCPU-minutes."]}}